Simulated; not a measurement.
{"formula": "WMoNi2P4", "space_group": "P-6m2", "property": "band gap", "method": {"name": "HSE06, without phonons or spin–orbit coupling, but for the values that name the coupling", "program": "dft", "known_error": "In our tests HSE06 closed several narrow gaps, of up to 0.3 eV, and an optical one of 0.75 eV. A zero can also be false where the real crystal has a lower symmetry."}, "values": {"band_gap_eV": 0.0, "band_gap_with_spin_orbit_eV": 0.0}, "structure": {"cell": {"a": 3.331, "c": 11.153}, "sites": [["W", "1a", 0, 0, 0], ["Mo", "1b", 0, 0, 0.5], ["Ni", "2g", 0, 0, 0.2505], ["P", "2h", "1/3", "2/3", 0.138], ["P", "2i", "2/3", "1/3", 0.3627]], "relaxed_in": "r²SCAN", "starting_structure": "a calculated one from the Open Quantum Materials Database"}, "ground_state": {"method": "r²SCAN", "program": "dft", "energy_above_hull_meV_per_atom": 0, "band_gap_eV": 0.0, "band_gap_with_spin_orbit_eV": 0.0, "magnetic_order": "none"}, "notes_on_the_results": {"notes": ["When HSE06 is made self-consistent with spin–orbit coupling, there is still no gap."]}, "run_times": {"this_property": ["HSE06 single point with band energies (8 atoms, 192 k-points, bands at 5 k-points): 34 s on 16 vCPUs (AMD EPYC).", "r²SCAN+SOC single point with band energies (8 atoms, 300 k-points, with a search for the band edges over many further k-points): 10 s on 16 vCPUs (AMD EPYC).", "HSE06+SOC single point with band energies (8 atoms, 192 k-points, bands at 3 k-points): 4.4 min on 16 vCPUs (AMD EPYC).", "Together these used 83 vCPU-minutes."]}}